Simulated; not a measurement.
{"formula": "Ba3CrS5", "space_group": "P6_3/mcm", "property": "lattice thermal conductivity", "of": {"temperature_K": 300}, "method": {"name": "harmonic phonons by finite displacements in r²SCAN+rVV10", "program": "Our DFT code for the forces and phonopy 4.13 for the interpolation, with our own scripts for the force constants and sums", "known_error": "In our tests of r²SCAN, 11 of 136 crystals with a measured structure had an imaginary mode, and in 7 crystals whose lowest mode was at 20i to 73i cm⁻¹, VASP's lay within 9 cm⁻¹ of it."}, "notes": ["Its magnetic state has less symmetry than its space group, as has any distortion that comes with it, which can split modes, and where it makes two kinds of one named point, the softer is listed.", "The electrons are smeared by 0.15 eV, which weakens any anomaly that comes from the Fermi surface.", "The k-points can move a metal's low modes far: in our tests a denser mesh raised one by half in one metal, and made a large imaginary one real in another.", "The remaining notes are on the crystal's structure and ground state.", "Without a U, r²SCAN+rVV10 can turn an insulating sulfide or selenide with moments into a metal, as r²SCAN did GaV₄S₈ in our tests, though most such metals had no gap in HSE06 either.", "r²SCAN+rVV10 can give a metal moments that are too large, or that the real one lacks, and can choose the wrong order."], "caution": "Some of these results are doubtful; see the notes after them.", "values": {"conductivity_W_per_m_K": null}, "structure": {"cell": {"a": 9.159, "c": 6.05}, "sites": [["Ba", "6g", 0.3827, 0, 0.25], ["Cr", "2b", 0, 0, 0], ["S", "4d", "1/3", "2/3", 0], ["S", "6g", 0.788, 0, 0.25]], "relaxed_in": "r²SCAN+rVV10", "starting_structure": "a calculated one from the Materials Project"}, "ground_state": {"method": "r²SCAN+rVV10", "program": "our DFT code", "energy_above_hull_meV_per_atom": 48, "magnetic_order": "ferrimagnetic"}, "notes_on_the_results": {"notes": ["No conductivity was calculated, since the Boltzmann equation needs every phonon to be real.", "The imaginary modes weren't calculated again with more k-points, although too few can make one where the bands are steep.", "There are imaginary modes at 2 of the 4 wavevectors that were calculated. The lowest calculated mode is 139i cm⁻¹ at A. It has 84% of its kinetic energy on S and 16% on Ba, and moves the atoms mostly along c. S moves furthest. So in r²SCAN the crystal would distort at 0 K, but that functional can invent such a mode in a magnetic metal. In our test it gave a stable ferromagnet (hcp Co) a mode of about 250i cm⁻¹ in two codes, where PBEsol has a real one at 266 cm⁻¹.", "The remaining notes are on the crystal's structure and ground state.", "The crystal's relaxation began in space group P6_3cm with 18 atoms in the primitive cell, and ended within 0.03 Å of the higher symmetry of space group P6_3/mcm."]}, "run_times": {"this_property": ["Our DFT code, r²SCAN+rVV10 single point, 56 runs (spin-polarised): from 20 s (18 atoms, 96 k-points) to 2.7 min (36 atoms, 48 k-points) on 16 vCPUs, summing to 85 min.", "phonopy, phonon spectrum and thermal properties from given force constants (18 atoms): 3 s on 4 vCPUs (AMD EPYC).", "phonopy, phonon density of states from given force constants (18 atoms): 2 s on 4 vCPUs (AMD EPYC).", "Together these used 23 vCPU-hours."]}}